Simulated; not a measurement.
{"formula": "HfBeSi", "space_group": "P6_3/mmc", "property": "Bader charges", "method": {"name": "r²SCAN, with Bader's analysis of the density", "program": "our DFT code", "known_error": "In our tests on over 100 crystals, our DFT code's and VASP's mean charges of an element differed by 0.01 e in the median, and by about 0.3 e at most, in perchlorates, where our DFT code's match a calculation with all the electrons."}, "notes": ["A Bader charge is not an oxidation state: in a salt it's usually smaller, and in an alloy it also counts how the atoms share the space.", "Our own script averages the atoms' charges, and gives any maximum of the density on a bond between two like atoms of a non-metal or metalloid to those atoms.", "Electrons between the atoms, as in an electride, count as an atom's unless the density has a maximum there.", "The values leave out spin–orbit coupling."], "values": {"mean_charges_e": {"Hf": 1.52, "Be": 1.25, "Si": -2.78}, "mean_basin_volumes_Å3": {"Hf": 13.9, "Be": 3.4, "Si": 24.7}}, "structure": {"cell": {"a": 3.697, "c": 7.098}, "sites": [["Hf", "2a", 0, 0, 0], ["Be", "2c", "1/3", "2/3", 0.25], ["Si", "2d", "1/3", "2/3", 0.75]], "relaxed_in": "r²SCAN", "starting_structure": "a calculated one from the Materials Project"}, "ground_state": {"method": "r²SCAN", "program": "our DFT code", "energy_above_hull_meV_per_atom": 0, "magnetic_order": "none"}, "run_times": {"this_property": ["Our DFT code, r²SCAN single point with Bader charges (6 atoms, 1,183 k-points): 15 s on 4 vCPUs (AMD EPYC)."]}}